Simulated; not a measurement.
{"formula": "Na2Nb2O5Cl2", "space_group": "I4/mmm", "property": "relaxed structure and formation energy", "method": {"name": "r²SCAN", "program": "dft", "known_error": "On oxides and halides in our tests, it missed measured formation enthalpies by 0.07 eV per atom and volumes by 1% on average. Its competing phases and elements may have used any of our builds. Put on one zero, their energies agreed within 0.13 meV per atom in nine of ten, but about one magnetic run in fifty ended in another state."}, "notes": ["A learned potential took the relaxation's first steps, and DFT finished it. No distortion of lower symmetry was looked for, except any that an order of spins or orbitals brings, so the crystal may be unstable against one.", "The hull is built from a list of measured and predicted phases of these elements, in the same method. Most of those were relaxed by a learned potential and then loosely by DFT, which in a few left the potential's cell as it was.", "In our tests the cohesive energies of 22 transition metals missed by 0.4 eV per atom on average, and a compound carries its elements' errors in proportion.", "A label such as O1 counts that element's sites, in the structure's order.", "The formation energy is relative to bcc Na, bcc Nb, O₂ molecules and Cl₂ molecules.", "Our list of phases has no other structure of this formula, so none was compared.", "The gap in r²SCAN is typically 20 to 30% too narrow, by our tests."], "values": {"formation_energy_eV_per_atom": -2.557, "energy_above_hull_meV_per_atom": 44, "cohesive_energy_eV_per_atom": 5.45, "band_gap_eV": 1.98, "gap_is_direct": false, "least_direct_gap_eV": 2.74, "density_g_per_cm3": 3.63, "volume_Å3_per_atom": 15.92, "magnetic_order": "none", "dimensions_of_bonding": 3, "is_polar": false, "nearest_neighbours_Å": {"Nb–O": 1.89, "Na–O": 2.68, "Nb–Cl": 2.73}, "neighbours": {"Na": "4 O at 2.68 Å and 5 Cl (4 at 2.78 and 1 at 3.12 Å)", "Nb": "5 O (1 at 1.89 and 4 at 1.95 Å) and 1 Cl at 2.73 Å [NbO₅Cl octahedron, uneven bonds, angles 81 to 99°]", "O1": "2 Nb at 1.89 Å (180° apart)", "O2": "2 Nb at 1.95 Å (162° apart) and 2 Na at 2.68 Å", "Cl": "1 Nb at 2.73 Å and 5 Na (4 at 2.78 and 1 at 3.12 Å)"}, "shortest_distances_of_other_pairs_Å": {"Na–Nb": 3.48, "Nb–Nb": 3.79, "Na–Na": 3.85}, "lowest_mixture_of_other_formulas": [{"formula": "Nb2O5", "space_group": "C2/c", "share_of_atoms": 0.636, "formation_energy_eV_per_atom": -2.889, "structure_is_from": "the Materials Project"}, {"formula": "NaCl", "space_group": "Fm-3m", "share_of_atoms": 0.364, "formation_energy_eV_per_atom": -2.098, "structure_is_from": "the Materials Project"}], "energy_above_that_mixture_meV_per_atom": 44}, "structure": {"cell": {"a": 3.853, "c": 23.604}, "sites": [["Na", "4e", 0, 0, 0.3281], ["Nb", "4e", 0, 0, 0.0802], ["O", "2a", 0, 0, 0], ["O", "8g", 0, 0.5, 0.0931], ["Cl", "4e", 0, 0, 0.1957]], "relaxed_in": "r²SCAN", "before_relaxation": {"source": "a calculated one from the Alexandria database", "space_group": "I4/mmm", "cell": {"a": 3.912, "c": 24.042}, "sites": [["Na", "4e", 0, 0, 0.3284], ["Nb", "4e", 0, 0, 0.0799], ["O", "2a", 0, 0, 0], ["O", "8g", 0, 0.5, 0.0925], ["Cl", "4e", 0, 0, 0.1944]]}}, "notes_on_the_results": {"notes": ["Through its 4 O and 5 Cl, Na shares faces with 4 Na and 4 Nb, edges with 4 Na, and corners with 4 Na and 1 Nb. Through its 5 O and 1 Cl, Nb shares faces with 4 Na, and corners with 1 Na and 5 Nb (Nb–O–Nb 162 to 180°).", "No moments survive from a start with parallel spins.", "The band gap is indirect, from the zone-boundary point k = (0.5, 0.5, 0.5) to Γ. The least direct gap lies at Γ. Here k is in the reciprocal axes of the conventional cell."]}, "run_times": {"relaxation_and_ground_state": ["The learned potential PET-MAD, first guess at the structure, which DFT may not use (11 atoms): 15 s on 4 vCPUs (AMD EPYC).", "r²SCAN single point, 2 runs (11 atoms): 7 s (49 k-points, spin-polarised) and 12 s (200 k-points) on 4 vCPUs (Intel Xeon).", "r²SCAN relaxation (11 atoms, 49 k-points, 6 steps): 13 s on 4 vCPUs (Intel Xeon).", "r²SCAN single point with band energies, 4 runs (11 atoms, 49 k-points): from 6 s (bands at 4 k-points) to 11 s (bands at 48 k-points) on 4 vCPUs (Intel Xeon), summing to 32 s.", "Together these used 5.3 vCPU-minutes."]}}